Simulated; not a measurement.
{"formula": "K4PbO4", "space_group": "P-1", "property": "Bader charges", "method": {"name": "r²SCAN, with Bader's analysis of the density", "program": "our DFT code", "known_error": "In our tests on over 100 crystals, our DFT code's and VASP's mean charges of an element differed by 0.01 e in the median, and by about 0.3 e at most, in perchlorates, where our DFT code's match a calculation with all the electrons."}, "notes": ["A Bader charge is not an oxidation state: in a salt it's usually smaller, and in an alloy it also counts how the atoms share the space.", "Our own script averages the atoms' charges, and gives any maximum of the density on a bond between two like atoms of a non-metal or metalloid to those atoms.", "The values leave out spin–orbit coupling.", "The remaining notes are on the crystal's structure and ground state.", "The gap in r²SCAN is typically 20 to 30% too narrow, by our tests."], "values": {"mean_charges_e": {"K": 0.83, "Pb": 1.77, "O": -1.27}, "mean_basin_volumes_Å3": {"K": 20.9, "Pb": 20.4, "O": 20.0}}, "structure": {"cell": {"a": 6.586, "b": 6.578, "c": 9.886, "alpha": 71.59, "beta": 79.6, "gamma": 67.54}, "sites": [["K", "2i", 0.2282, 0.4565, 0.1109], ["K", "2i", 0.2446, 0.2593, 0.5224], ["K", "2i", 0.2537, 0.9126, 0.3249], ["K", "2i", 0.2728, 0.0136, 0.9379], ["Pb", "2i", 0.2824, 0.6529, 0.7449], ["O", "2i", 0.0256, 0.7978, 0.8825], ["O", "2i", 0.1321, 0.6587, 0.5762], ["O", "2i", 0.4766, 0.8581, 0.6941], ["O", "2i", 0.4779, 0.3312, 0.8609]], "relaxed_in": "r²SCAN", "starting_structure": "a measured one from the Crystallography Open Database"}, "ground_state": {"method": "r²SCAN", "program": "our DFT code", "energy_above_hull_meV_per_atom": 0, "magnetic_order": "none"}, "run_times": {"this_property": ["Our DFT code, r²SCAN single point with Bader charges (18 atoms, 120 k-points): 15 s on 16 vCPUs (AMD EPYC)."]}}